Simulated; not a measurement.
{"formula": "InAl3P4", "space_group": "P-43m", "property": "a dopant's or impurity's charge states, levels and formation energy", "of": {"defect": "Gd on In's site"}, "series": ["Guests on In's site in InAl3P4 (P-43m)", "Gd on In's site in different crystals"], "results": {"r²SCAN": {"method": {"name": "r²SCAN supercell at one k-point, searched from several starting structures in PBEsol, corrected for its size, and set against HSE06's band edges, with the energies of the states that are stable or nearly so from a larger supercell of 96 atoms, with the 4f electrons of Gd held in the core, as many as Gd³⁺ has", "program": "VASP 6.6.1 for the supercells and the alignment of the band edges, and our DFT code for the host's permittivities, gap in HSE06 and competing phases, with our own scripts for the search, the relaxations and the size correction", "known_error": "As it's run here, against 16 measured levels of s and p elements on a site (12 in Si or Ge), this method was 0.09 eV off on average, or 7% of the gap (34% at worst), where guessing mid-gap is 31% off. That passed our mark. It gave no value for 2 more. The tests of the method as it's run here weren't blind: the calculation, and our rules for which values count, were refined after results on those cases had been seen, though nothing was fitted to them. Any level at which the 4f shell of Gd gains or loses an electron is missing, and so is any charge that needs one. Formation energies were checked only for 8 interstitial 3d metals in Si, and were 0.43 eV (16%) from measured ones on average, and mostly too low.", "formation_energies": "They are VASP's, all raised by 0.06 eV, which is our DFT code's difference from it on single points at a charge of 0, each with its own elements. That is because VASP's PAW files here are lighter."}, "values": {"host_band_gap_in_HSE06_eV": 2.4, "stable_charges": [0], "transition_levels": [], "formation_energy_with_fermi_level_at_valence_band_top_eV": {"+1": 2.53, "0": 2.21, "-1": 5.02}, "formation_energy_with_fermi_level_in_mid_gap_eV": 2.21, "growth_for_these_energies": {"favours_the_defect": "most", "chemical_potentials_from_elements_at_0_K_eV": {"Gd": -2.93, "In": 0.0}, "in_equilibrium_with": ["the phases into which the crystal would decompose, in its place", "solid InP from the Materials Project", "solid GdP from the Materials Project"]}}, "bader_charges": {"method": "Bader's partition of r²SCAN's density in our DFT code, on VASP's structures and spins, in units of e. They are usually much smaller than formal charges.", "by_the_cell's_charge": {"0": {"guest": 1.73, "atom_that_it_replaces": 0.95, "nearest_neighbours": [{"element": "P", "count": 4, "mean_charge": -2.08, "in_the_perfect_crystal": -1.89}]}}}, "second_code": {"method": "Our DFT code repeated the stable states in r²SCAN as single points on VASP's structures and spins, with its own PAW files and its own energies of the elements. It then searched each for a lower electronic state, with the spin free and the atoms held. The structures, the band edges, any change in a larger supercell and any hydrogen-like estimate are taken from the first calculation, so those aren't checked.", "formation_energy_from_the_elements_in_mid_gap": {"VASP_eV": -0.78, "dft_eV": -0.72, "difference_as_percent": 7.4}, "search_by_charge": {"0": "It found no state more than 0.05 eV lower."}}}, "HSE06": {"method": {"name": "HSE06 supercell at one k-point, with the atoms relaxed from where r²SCAN left them after a search in PBEsol, and corrected for its size, with r²SCAN's changes of energy in a larger supercell of 96 atoms, with the 4f electrons of Gd held in the core, as many as Gd³⁺ has", "program": "Our DFT code, after the semilocal runs in VASP 6.6.1, with our own scripts for the search, the relaxations and the size correction", "known_error": "As it's run here, against 18 measured levels of s and p elements on a site (13 in Si or Ge), this method was 0.08 eV off on average, or 9% of the gap (36% at worst), and mostly too high, where guessing mid-gap is 32% off. That passed our mark. The tests of the method as it's run here weren't blind: the calculation, and our rules for which values count, were refined after results on those cases had been seen, though nothing was fitted to them. Any level at which the 4f shell of Gd gains or loses an electron is missing, and so is any charge that needs one."}, "values": {"host_band_gap_eV": 2.4, "stable_charges": [0], "transition_levels": []}}, "DD-RSH-CAM": {"method": {"name": "DD-RSH-CAM supercell at one k-point, with the atoms relaxed from where r²SCAN left them after a search in PBEsol, and corrected for its size, with r²SCAN's changes of energy in a larger supercell of 96 atoms, with the 4f electrons of Gd held in the core, as many as Gd³⁺ has", "program": "Our DFT code, after the semilocal runs in VASP 6.6.1, with our own scripts for the search, the relaxations and the size correction", "known_error": "As it's run here, against 16 measured levels of s and p elements on a site (13 in Si or Ge), this method was 0.10 eV off on average, or 10% of the gap (42% at worst), and mostly too high, where guessing mid-gap is 31% off. That passed our mark. It gave no value for 2 more. The tests of the method as it's run here weren't blind: the calculation, and our rules for which values count, were refined after results on those cases had been seen, though nothing was fitted to them. Any level at which the 4f shell of Gd gains or loses an electron is missing, and so is any charge that needs one."}, "values": {"host_band_gap_eV": 2.55, "stable_charges": [0], "transition_levels": []}}}, "agreement": "The functionals r²SCAN, HSE06 and DD-RSH-CAM agree that this defect stays neutral, with no donor or acceptor level. These results aren't independent: the hybrids start from r²SCAN's structures and spins, or from each other's, and try no other charge, and r²SCAN takes HSE06's band edges.", "formation_energy_from_the_elements_in_mid_gap": {"about": "The guest comes from its element at 0 K, and any atom that it replaces returns to its own, so no compound limits their chemical potentials. The Fermi level is in the middle of HSE06's gap, and each method has its own lowest charge there. The elements have r²SCAN's structures and magnetic orders in each method, but for weak moments and moves worth under 0.05 eV, and any change that r²SCAN found in a larger supercell is added in each. Unless it's noted otherwise, the r²SCAN and rev-vdW-DF2 values are VASP's, shifted by our DFT code's difference from it on single points in r²SCAN. The HSE06 value comes from the same code and supercells as its levels, with no dispersion forces. The rev-vdW-DF2 value comes from single points in VASP on r²SCAN's structures and spins, at each charge within 0.5 eV of the lowest in r²SCAN. HSE06's and rev-vdW-DF2's formation energies haven't been checked against measurements. The 4f electrons of Gd are held in the core, in the metal too, which may move all these values alike by some tenths of an eV.", "r²SCAN": {"program": "VASP, shifted towards our DFT code", "charge": 0, "energy_eV": -0.72}, "HSE06": {"program": "our DFT code", "charge": 0, "energy_eV": -0.77, "by_charge_with_fermi_level_at_valence_band_top_eV": {"0": -0.77}}, "rev-vdW-DF2": {"program": "VASP, shifted towards our DFT code", "charge": 0, "energy_eV": -0.6}, "agreement": {"on_the_sign": "they agree", "spread_eV": 0.17, "spread_as_percent_of_the_mean_size": 24}}, "explaining_quantities": {"about": "These are for the first supercell, and the charges that came out stable, except those whose energy is only an estimate. Each functional relaxes from the last one's structure, and stops once it's predicted to gain under 8 meV more (16 in r²SCAN, after its first step), so distances may be a few hundredths of an Å off its own minimum, or still the last one's. One k-point can split bonds that should be equal, by as much as 6% for a soft centre in a narrow gap, and so a splitting of that size doesn't show a real distortion. A guest's move off its site may be false too. Orbitals are Kohn–Sham ones at the supercell's one k-point, which misses the band edges, and count from that functional's own valence-band top with no correction for the cell's charge, so they aren't transition levels. The nearest atoms needn't all be bonded.", "host_band_edges_on_r²SCAN's_structure_with_the_mean_potentials_aligned": {"r²SCAN": {"valence_band_top_eV": 0.0, "conduction_band_bottom_eV": 2.06}, "HSE06": {"valence_band_top_eV": -0.28, "conduction_band_bottom_eV": 2.12}}, "host_static_permittivity_in_r²SCAN_principal_values": [10.2, 10.2, 10.2], "r²SCAN": {"moments_and_shares": "within VASP's atomic spheres", "nearest_atoms_of_the_replaced_atom_Å": {"P": [2.52, 2.52, 2.52, 2.52]}, "by_charge": {"0": {"nearest_atoms_Å": {"P": [2.68, 2.68, 2.69, 2.69]}, "guest_off_its_site_Å": 0.02, "largest_move_of_a_host_atom_Å": 0.18, "the_cell's_moment_μB": 0, "highest_filled_orbital": {"eV": -0.28, "percent_on_the_guest": 19}, "lowest_empty_orbital": {"eV": 2.39, "percent_on_the_guest": 27}}}}, "HSE06": {"moments_and_shares": "Hirshfeld's and Voronoi's, in our DFT code", "nearest_atoms_of_the_replaced_atom_Å": {"P": [2.52, 2.52, 2.52, 2.52]}, "by_charge": {"0": {"nearest_atoms_Å": {"P": [2.65, 2.65, 2.66, 2.66]}, "guest_off_its_site_Å": 0.02, "largest_move_of_a_host_atom_Å": 0.15, "the_cell's_moment_μB": 0, "highest_filled_orbital": {"eV": -0.37, "percent_on_the_guest": 6}, "lowest_empty_orbital": {"eV": 2.76, "percent_on_the_guest": 7}}}}, "DD-RSH-CAM": {"moments_and_shares": "Hirshfeld's and Voronoi's, in our DFT code", "nearest_atoms_of_the_replaced_atom_Å": {"P": [2.52, 2.52, 2.52, 2.52]}, "by_charge": {"0": {"nearest_atoms_Å": {"P": [2.65, 2.65, 2.66, 2.66]}, "guest_off_its_site_Å": 0.02, "largest_move_of_a_host_atom_Å": 0.15, "the_cell's_moment_μB": 0, "highest_filled_orbital": {"eV": -0.36, "percent_on_the_guest": 6}, "lowest_empty_orbital": {"eV": 2.92, "percent_on_the_guest": 7}}}}}, "structure": {"host": {"relaxed_in": "r²SCAN", "relaxed_by": "our DFT code", "cell": {"a": 5.579}, "sites": [["In", "1a", 0, 0, 0], ["Al", "3c", 0, 0.5, 0.5], ["P", "4e", 0.261, 0.261, 0.261]], "starting_structure": "an ordered model of a disordered alloy, made by putting other elements into a structure from the Materials Project or the Crystallography Open Database and relaxing it with the learned potential PET-OMat"}, "defect_in_r²SCAN": {"supercell_vectors_Å": [[-5.579, -5.579, 5.579], [-5.579, 5.579, 5.579], [-5.579, 0.0, -11.159]], "the_16_nearest_atoms_from_the_guest_by_charge_Å": {"0": [["P", 1.56, 1.53, 1.55], ["P", -1.55, 1.53, -1.57], ["P", 1.54, -1.58, -1.54], ["P", -1.54, -1.58, 1.54], ["Al", -2.81, -0.03, 2.8], ["Al", 0.01, 2.8, 2.81], ["Al", -2.82, 2.8, -0.02], ["Al", 2.82, -0.03, -2.81], ["Al", 0.0, 2.8, -2.83], ["Al", 2.83, 2.8, 0.0], ["Al", 2.82, -0.02, 2.82], ["Al", -2.81, -0.02, -2.83], ["Al", -2.81, -2.85, 0.0], ["Al", 0.0, -2.85, 2.81], ["Al", 2.82, -2.84, -0.01], ["Al", 0.0, -2.84, -2.83]]}}}, "notes": {"on all the methods": ["Charges from +2 to −2 were calculated, in a supercell of 48 atoms whose images lie 9.7 Å apart. There, at one mean-value k-point, away from Γ, VASP relaxed 38 defect structures with PBEsol, and then, with r²SCAN, the best at each charge that the defect held. A relaxation stops, often at its first step in the second functional, once it is predicted to gain under 4 meV more in the first or 8 meV in the second (16 after its first step), and that gain is counted. One that runs out of steps may have up to 50 meV left. The size correction (after Kumagai and Oba) uses a static permittivity of 10.2. Of the structures in PBEsol, 20 began from random distortions, at charges of +1, 0 and −1. Where PBEsol left other forms near the best there, the lowest few were relaxed in r²SCAN too. Last, one in PBEsol began from the best structure of a nearby charge. That stage found no clearly lower state that is counted.", "The 4f electrons of Gd are held in the core, so any band edge, level or trapping that they would bring is left out.", "An electron that might trap itself beside it wasn't sought.", "Only the nearest neighbours are listed, so longer bonds may be left out.", "Every value leaves out spin–orbit coupling, which in r²SCAN narrows the host's gap by 0.04 eV (2%).", "The host was relaxed with its symmetry kept. On a coarser k-mesh that both codes took, VASP's gap with the supercell's PAW files differs from our DFT code's in HSE06 by +0.001 eV (+0.1%), and in DD-RSH-CAM by +0.004 eV (+0.1%).", "DD-RSH-CAM's share of exact exchange comes from the electronic permittivity in r²SCAN, and wasn't made self-consistent. Fitted to the screening in the random-phase approximation on r²SCAN's bands, its inverse range is 1.23 Å⁻¹.", "The search can still miss a lower structure. In 91 settled defects of a random sample, twelve further random starting structures at each charge that they held lowered the least energy at some Fermi level by over 0.1 eV in 11, in r²SCAN's first supercell. The median of those falls was 0.4 eV (17% of the gap), and the largest 1.9 eV. Counting unstable charges too, 27 of 424 states fell by over 0.1 eV. This record's values include no such further random structures.", "To scale any error here, 0.1 eV is 4.2% of this crystal's gap in HSE06. The tests and other runs of ours that the methods' notes cite mostly used earlier builds of the programs."], "on r²SCAN": ["Aligned by the mean electrostatic potential, HSE06's valence-band top lies 0.28 eV below r²SCAN's, and its conduction-band bottom 0.06 eV above r²SCAN's, whose gap is 2.06 eV with the supercell's settings. Unless it is said below, a deep level stays put while those edges move, so its depth changes by that edge's shift.", "With r²SCAN, VASP also relaxed the states that are stable or nearly so in a larger supercell, of 96 atoms whose images lie 13.7 Å apart, and corrected them likewise. That changed their energies by +0.01 eV at 0. The results include those changes, while the structures are the first cell's. Any other charge takes the change of the nearest one that was repeated. Counting from the valence-band top, the first cell alone gave no level in the gap.", "The defect is neutral at every Fermi level, with no level in the gap. No positive state was found to be stable in the gap (though the crossing (+1/0) lies only 0.32 eV inside the valence band). No negative state was found to be stable in the gap (though the crossing (0/−1) lies only 0.41 eV inside the conduction band).", "At a charge of 0, it has 4 P at 2.69 Å, where In had 4 P at 2.52 Å.", "These energies put the crystal 12 meV per atom above its competing phases of other formulas, which is within the functional's error, so it is taken as level with them, which narrows the chemical potentials' range or fixes them.", "With the Fermi level at the valence-band top, the formation energy is 3.40 eV at a charge of +2 and 8.12 eV at −2. By these runs those charges are never stable, and in a larger cell the defect may not keep them.", "At a charge of +1 and −1, where it isn't stable, the last carriers may be the band's own, which only so small a cell holds near the defect. HSE06 often makes so wide a gap too narrow, by a few tenths of an eV or, in the widest, by over 2 eV, so levels may lie further from one edge or both than is given, and one just inside the true gap may be missed. The edges' error also passes into the formation energies of charged states, and of those with a shallow or localised carrier.", "The chemical potentials rest on energies at 0 K in r²SCAN, by our DFT code, of the elements, the host and any competing phases, each relaxed within its symmetry and searched for lower magnetic states in small cells. Those phases were picked from lists of known and predicted crystals by earlier calculations and learned potentials' estimates, so one may have been missed. Unmeasured cells that seem to be only the host with a little of the guest weren't counted.", "The formation energy depends only on the difference between the two chemical potentials, and other pairs may give the same.", "In our DFT code's runs too the 4f electrons of Gd were held in the core, which can put a potential that is counted from the metal some tenths of an eV off."], "on HSE06": ["Our DFT code then relaxed the perfect cell and five of the defect's structures in HSE06, on the same lattice. The perfect cell's atoms moved by up to 0.01 Å, which gained 0.00 eV, and the defect's structures were given the same moves beforehand. The valence-band top and the gap of 2.40 eV are HSE06's by our DFT code for the crystal's own cell, whose atoms were relaxed likewise, but on a k-mesh and with its symmetry kept. That hardly changed the gap.", "At each structure's end our DFT code searched for a lower electronic state, with the net spin free. The atoms were held in that search, so it can miss a state that is lower only once they have moved. For the states that count it found none more than 0.03 eV lower.", "With r²SCAN, VASP also relaxed the states that are stable or nearly so in a larger supercell, of 96 atoms whose images lie 13.7 Å apart, and corrected them likewise. That changed their energies by +0.01 eV at 0. HSE06 wasn't run in that cell, and its energies at those charges are given the same changes. Any other charge takes the change of the nearest one that was repeated.", "The defect is neutral at every Fermi level, with no level found in the gap. No positive state was found to be stable in the gap (though the crossing (+1/0) lies only 0.19 eV inside the valence band). No negative state was found to be stable in the gap (though the crossing (0/−1) lies only 0.33 eV inside the conduction band).", "Counting from the valence-band top, the study from r²SCAN's energies, in the same gap, has no level in the gap.", "At a charge of 0, it has 4 P at 2.66 Å, where In had 4 P at 2.52 Å.", "The defect's own relaxation in HSE06 gained 0.00 eV at +2, 0.03 eV at +1, 0.01 eV at 0, 0.01 eV at −1 and 0.01 eV at −2.", "HSE06 often makes so wide a gap too narrow, by a few tenths of an eV or, in the widest, by over 2 eV, so levels may lie further from one edge or both than is given, and one just inside the true gap may be missed."], "on DD-RSH-CAM": ["Our DFT code then relaxed the perfect cell and five of the defect's structures in DD-RSH-CAM, on the same lattice. The perfect cell's atoms hardly moved. The valence-band top and the gap of 2.55 eV are DD-RSH-CAM's by our DFT code for the crystal's own cell, whose atoms were relaxed likewise, but on a k-mesh and with its symmetry kept. That hardly changed the gap. DD-RSH-CAM's share of exact exchange falls from 100% at short range to 13% at long range, which is the inverse of the crystal's electronic permittivity, and is half way between at 0.4 Å.", "At each structure's end our DFT code searched for a lower electronic state, with the net spin free. The atoms were held in that search, so it can miss a state that is lower only once they have moved. For the states that count it found none more than 0.03 eV lower.", "With r²SCAN, VASP also relaxed the states that are stable or nearly so in a larger supercell, of 96 atoms whose images lie 13.7 Å apart, and corrected them likewise. That changed their energies by +0.01 eV at 0. DD-RSH-CAM wasn't run in that cell, and its energies at those charges are given the same changes. Any other charge takes the change of the nearest one that was repeated.", "The defect is neutral at every Fermi level, with no level found in the gap. No positive state was found to be stable in the gap (though the crossing (+1/0) lies only 0.06 eV inside the valence band). No negative state was found to be stable in the gap (though the crossing (0/−1) lies only 0.23 eV inside the conduction band).", "Counting from the valence-band top, the study from r²SCAN's energies, in HSE06's gap of 2.4 eV, has no level in the gap.", "At a charge of 0, it has 4 P at 2.66 Å, where In had 4 P at 2.52 Å.", "The defect's own relaxation in DD-RSH-CAM gained 0.01 eV at +2, 0.03 eV at +1, 0.01 eV at 0, 0.01 eV at −1 and 0.01 eV at −2."]}, "run_times": ["HSE06 single point, with a search for lower states, in our DFT code (48 atoms): 98 s on 8 vCPUs (AMD EPYC).", "HSE06 relaxation, with a search for lower states, in our DFT code, 6 runs (48 atoms): 95 to 438 s each on 8 vCPUs (AMD EPYC, Intel Xeon).", "HSE06 band edges of the host in our DFT code, 2 runs (8 atoms): 6 s each on 16 vCPUs (AMD EPYC).", "HSE06 relaxation of the host's own cell in our DFT code (8 atoms): 13 s on 8 vCPUs (AMD EPYC).", "DD-RSH-CAM single point, with a search for lower states, in our DFT code (48 atoms): 145 s on 8 vCPUs (AMD EPYC).", "DD-RSH-CAM relaxation, with a search for lower states, in our DFT code, 6 runs (48 atoms): 62 to 851 s each on 8 vCPUs (AMD EPYC, Intel Xeon).", "DD-RSH-CAM band edges of the host in our DFT code, 2 runs (8 atoms): 11 to 24 s each on 16 vCPUs (Intel Xeon).", "DD-RSH-CAM relaxation of the host's own cell in our DFT code (8 atoms): 36 s on 8 vCPUs (Intel Xeon).", "HSE06 single point of a reference in our DFT code, 2 runs (1 to 2 atoms): 19 to 26 s each on 8 vCPUs (AMD EPYC).", "r²SCAN single point, with a search for lower states, in our DFT code, 2 runs (48 atoms): 57 to 85 s each on 8 vCPUs (Intel Xeon).", "r²SCAN single point of a reference in our DFT code, 2 runs (1 to 2 atoms): 4 to 5 s each on 8 vCPUs (AMD EPYC)."]}